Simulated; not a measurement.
{"formula": "InBr", "space_group": "Cmcm", "property": "relaxed structure and ground state", "method": {"name": "HSEsol", "program": "dft", "in_general": "The crystal is relaxed with density functional theory in a plane-wave PAW code, using HSEsol, a hybrid of PBEsol with a quarter of exact exchange at short range, with spin. DFT starts from a learned potential's guess (PET-MAD or PET-OMat) where that lies near the starting structure, and from the starting structure too where the guess goes far. A few collinear magnetic orders are tried wherever a moment survives, and the relaxation keeps the starting symmetry unless such an order lowers it. All this is at 0 K, for perfectly ordered crystals, without zero-point energy, spin–orbit coupling, a Hubbard U or long-range dispersion forces. Here r²SCAN relaxes each crystal first and searches its magnetic orders. HSEsol then relaxes it again on a coarser k-mesh, and its energy is corrected to the usual mesh by the change that r²SCAN shows between the two. In HSE06, where we tested it, that leaves an error of about 2 meV per atom in an insulator, and up to 20 in a metal. Where both functionals give a crystal no moments and a gap of over 0.15 eV, and r²SCAN shows that the coarser mesh displaces its structure, that is corrected in the same way.", "caveats": ["HSEsol keeps HSE06's screening length, which HSE06's authors chose partly by its agreement with 13 solids' measured band gaps, and this crystal may have been among them."]}, "structure": {"cell": {"a": 4.476, "b": 12.175, "c": 4.548}, "sites": [["In", "4c", 0, 0.1066, 0.25], ["Br", "4c", 0, 0.3507, 0.25]], "relaxed_in": "HSEsol", "starting_structure": "a measured one from the Crystallography Open Database", "before_relaxation": {"space_group": "Cmcm", "cell": {"a": 4.46, "b": 12.39, "c": 4.73}, "sites": [["In", "4c", 0, 0.114, 0.25], ["Br", "4c", 0, 0.34, 0.25]]}}, "values": {"volume_Å3_per_atom": 30.98, "density_g_per_cm3": 5.22, "formation_energy_eV_per_atom": -0.688, "band_gap_eV": 1.23, "least_direct_gap_eV": 1.58, "magnetic_order": "none"}, "measured": ["Measured at an unlisted temperature: a = 4.460 Å, b = 12.390 Å and c = 4.730 Å (Wyckoff, Crystal Structures, volume 1, 1963; COD 9008982). The relaxed volume is 5.2% smaller. In the measured cell, the relaxed fractional coordinates put every atom within 0.14 Å of its measured place."], "notes_on_the_results": {"notes": ["Relaxed InBr: space group Cmcm, 4 atoms in the primitive cell, 30.98 Å³ per atom, 5.22 g/cm³", "Neighbours: In has 5 Br (1 at 2.97 and 4 at 3.23 Å) and 2 In at 3.45 Å [2 more Br at 3.84 Å]. Br has 5 In (1 at 2.97 and 4 at 3.23 Å).", "The strongest bonds, judged by their lengths, form layers, and the shortest contact between those is In–In at 3.45 Å.", "Formation energy: −0.688 eV per atom, from tetragonal In (space group I4/mmm) and solid Br₂ (space group Cmce).", "Magnetism: no moments.", "r²SCAN had relaxed the crystal to 32.54 Å³ per atom.", "Band gap (HSEsol): 1.23 eV, indirect, from a point near k = (0.54, 0, 0) to a point near k = (0, 1, 0.33). The least direct gap is 1.58 eV, at a point near k = (0, 1, 0.33). On this structure r²SCAN's gap is 1.10 eV, and its least direct gap is 1.44 eV. Here k is in the reciprocal axes of the conventional cell."]}, "run_times": {"this_calculation": ["r²SCAN single point, 3 runs (4 atoms): from 2 s (36 k-points) to 10 s (64 k-points, spin-polarised) on 4 vCPUs, summing to 16 s.", "r²SCAN relaxation, 2 runs (4 atoms): 16 s (288 k-points, 5 steps) and 23 s (64 k-points, 8 steps) on 4 vCPUs.", "HSEsol relaxation (4 atoms, 36 k-points, 6 steps): 34 s on 16 vCPUs (AMD EPYC).", "r²SCAN single point with band energies, 3 runs (4 atoms, 72 k-points): from 4 s (bands at 44 k-points) to 8 s (bands at 100 k-points) on 4 vCPUs, summing to 17 s.", "HSEsol single point with band energies (4 atoms, 144 k-points, bands at 3 k-points): 31 s on 16 vCPUs (AMD EPYC).", "Together these used 22 vCPU-minutes."]}}